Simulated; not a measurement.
{"subject": "InP with Ge on 3.12% of the In sites (6.1×10²⁰ cm⁻³)", "series": ["Dopants on 3.12% of the In sites of InP (6.1×10²⁰ cm⁻³)", "Ge on In in InP"], "host": {"name": "InP", "space_group": "F-43m", "conventional_vectors_ang": {"a": [5.886, 0.0, 0.0], "b": [0.0, 5.886, 0.0], "c": [0.0, 0.0, 5.886]}, "about": "Its lattice was relaxed beforehand in our DFT code, with r²SCAN+rVV10.", "conduction_edge_at": "Γ", "valence_edge_at": "Γ"}, "cell": {"about": "One neutral dopant in a periodic cell with the undoped lattice, so the dopants form an ordered array, all of them substitutional, with no pairs, clusters or compensating defects. It doesn't show whether so much can be dissolved, or how much of it would be active in a real sample. In particular, one neutral dopant can't form a negative DX centre by taking another's electron.", "formula": "In31P32Ge", "nearest_dopants_apart_ang": 11.8, "vectors_ang": [[11.771, 0.0, 0.0], [0.0, 11.771, 0.0], [0.0, 0.0, 11.771]]}, "structure": {"method": "r²SCAN in VASP 6.6.1 (our patched build), on a k-mesh of 3×3×3, through Γ, with our own optimiser. PBEsol first relaxed 6 starts with no symmetry in a cell of 64 atoms: the dopant on its site, with its neighbours moved out or in, with a bond broken in either of two ways, and shaken. r²SCAN then relaxed the lowest few there, each with the symmetry that it nearly had, and the best once more with no symmetry and a bond stretched. A form with less symmetry is taken only if it's lower by about 0.03 eV. In r²SCAN, a dopant whose valence differs from the replaced atom's began with a moment, and unless one is given lost it, or was lower without it. A hybrid's own relaxation, which wasn't run, might trap a carrier that this leaves free.", "site": "In site, beside 4 P", "point_group": "-43m", "keeps_the_site's_symmetry": true, "dopant's_move_ang": 0.0, "bonds_ang": ["P 2.439", "P 2.439", "P 2.439", "P 2.439"], "the_replaced_atom's_bonds_ang": ["P 2.549", "P 2.549", "P 2.549", "P 2.549"], "atoms_near_the_dopant_ang": ["Ge 0.000 0.000 0.000", "P 1.408 1.408 1.408", "P 1.408 -1.408 -1.408", "P -1.408 1.408 -1.408", "P -1.408 -1.408 1.408", "In -0.005 2.927 2.927", "In 0.005 2.927 -2.927", "In 0.005 -2.927 2.927", "In -0.005 -2.927 -2.927", "In 2.927 -0.005 2.927", "In 2.927 0.005 -2.927", "In 2.927 2.927 -0.005", "In 2.927 -2.927 0.005", "In -2.927 0.005 2.927", "In -2.927 -0.005 -2.927", "In -2.927 2.927 0.005", "In -2.927 -2.927 -0.005"]}, "lattice_strain": {"method": "r²SCAN in VASP 6.6.1 (our patched build): the doped cell's stress, less the undoped cell's and corrected for the plane waves' cutoff and the forces left on its atoms, over the host's stiffness. This is the strain that would free the cell, to first order, averaged over the dopant's orientations. It includes the free carriers' own effect. The bands below are at the undoped lattice, and the gap's further change is the undoped host's under this strain, in r²SCAN.", "known_error": "Against measured lattices, for 17 dopants in Si, Ge, diamond, GaAs, GaSb and two oxides, the median error in the strain over the dopants' density was 0.25 Å³, or 9%, with every sign right, which passed our check. In those oxides, Nb's in SrTiO₃ was 1% too large, and Sn's in In₂O₃ 37% too small. It has no layered host.", "mean_linear_strain_percent": -0.078, "linear_strain_over_the_dopants'_density_ang3": -1.28, "gap's_further_change_eV": 0.014}, "bands": {"method": "Each method is a self-consistent run in VASP 6.6.1 (our patched build) on the structure above, with a Gaussian smearing of 0.08 eV and no spin–orbit coupling. Our own script unfolds its orbitals by projecting them on the host's Bloch states. A doped cell's band edge is where most of the weight of the host's edge state has gone, so the dopant's own states may lie in the gap beyond it. Where the dopant splits degenerate states, an edge or valley is the mean of those that fold onto one k-point of the cell. Changes are from the same cell with no dopant, and an edge's own shift is against the mean potential at the cores of the host's atoms beyond the dopant's neighbours. A share on an atom is that of the weight within all the atoms' spheres. Carriers count as free where over half of their orbital (or 35%, if that gives a whole number of them) lies on the host's few states nearest the edge, or nearly all on its nearest dozen, and the edge itself holds some. Two filled orbitals that share one such state evenly count as one. The plane waves reach 430 eV, with the PAW files Ge_d_GW, In_d_GW and P_GW.", "known_error": "Which of a dopant's carriers are bound, and its own levels, weren't checked against measurements, and one dopant in a cell can't be a mixture of charge states. Mo on 6.25% of In₂O₃'s In sites has no free electrons here in HSE06, though measured Mo-doped films have 2 to 5×10²⁰ cm⁻³. In our tests on F in ZnO and Al in Si, a cutoff of 620 eV with finer grids moved the meta-GGAs' change of gap, Fermi level and mass by at most 1%. For Al in 54 atoms of Si, a finer k-mesh moved HSE06's by 3%, 1% and under 1%. The array's shape matters. For 147 dopants in two shapes of cell, scaled to one concentration, r²SCAN's change of gap differed by a median of 0.012 eV (28% of it), and for one in ten by over 0.04 eV, or more than its own size. ", "r²SCAN, a meta-GGA": {"k_mesh": "6×6×6, shifted off Γ", "spin": "It was started with a moment, and lost it.", "outcome": "The dopant mixes so strongly with the host's conduction band that its electrons are neither clearly free nor clearly bound, so they are given no number, Fermi level or mass.", "conduction_edge": {"note": "It isn't well defined, since the dopant spreads its weight over levels that lie well apart.", "split_between": [{"shift_eV": -0.228, "weight_percent": 74}, {"shift_eV": 0.358, "weight_percent": 24}]}, "valence_edge": {"shift_eV": -0.034, "weight_kept_percent": 99, "on_the_dopant_percent": 0.3}, "conduction_band_at_the_level_that_one_electron_for_each_dopant_would_reach": {"slope_over_the_undoped_band's": 0.95, "at_each_pair_of_k_points": [0.99, 0.93, 0.95], "with_only_the_seven_nearest_put_down_to_the_array": 0.94, "with_the_array's_own_slowing": 0.9, "weight_kept_percent": 87, "on_the_dopant_percent": 4.4, "mostly_in_its_shell": "s", "on_the_replaced_atom_when_undoped_percent": 1.9}, "notes": ["It may also have a state with a moment, as another method does. Their energies weren't compared."]}, "TASK, a meta-GGA made for band gaps": {"k_mesh": "6×6×6, shifted off Γ", "spin": "It was started with a moment, and the array's moments are all parallel. An edge's level is the two spins' mean.", "outcome": "The dopant mixes so strongly with the host's conduction band that its electrons are neither clearly free nor clearly bound, so they are given no number, Fermi level or mass.", "moment_bohr_magnetons": {"cell": 0.81, "in_the_dopant's_sphere": 0.17, "in_its_neighbours'": 0.24}, "conduction_edge": {"note": "It isn't well defined, since the dopant spreads its weight over levels that lie well apart.", "split_in_the_majority_spin_between": [{"shift_eV": -0.48, "weight_percent": 42}, {"shift_eV": 0.179, "weight_percent": 55}]}, "valence_edge": {"shift_eV": -0.029, "weight_kept_percent": 99, "on_the_dopant_percent": 0.3, "minority_spin_over_majority_eV": 0.016}}, "LAK, a meta-GGA made for gaps and bonding": {"k_mesh": "6×6×6, shifted off Γ", "spin": "It was started with a moment, and the array's moments are all parallel. An edge's level is the two spins' mean.", "outcome": "The dopant mixes so strongly with the host's conduction band that its electrons are neither clearly free nor clearly bound, so they are given no number, Fermi level or mass.", "moment_bohr_magnetons": {"cell": 0.75, "in_the_dopant's_sphere": 0.15, "in_its_neighbours'": 0.22}, "conduction_edge": {"note": "It isn't well defined, since the dopant spreads its weight over levels that lie well apart.", "split_in_the_majority_spin_between": [{"shift_eV": -0.367, "weight_percent": 53}, {"shift_eV": 0.237, "weight_percent": 45}]}, "valence_edge": {"shift_eV": -0.029, "weight_kept_percent": 99, "on_the_dopant_percent": 0.3, "minority_spin_over_majority_eV": 0.013}}, "no_result": {"HSE06": "It wasn't run in this cell."}}, "run_times": ["PBEsol relaxation of a doped cell in VASP, 6 runs (64 atoms): 117 to 239 s each on 16 vCPUs (AMD EPYC, Intel Xeon).", "r²SCAN relaxation of a doped cell in VASP, 4 runs (64 atoms): 984 to 4,690 s each on 32 vCPUs (AMD EPYC, Intel Xeon).", "r²SCAN bands of the doped cell in VASP, 2 runs (64 atoms): 1,500 to 2,525 s each on 32 vCPUs (AMD EPYC).", "r²SCAN stress of the doped cell in VASP (64 atoms): 3,177 s on 32 vCPUs (AMD EPYC).", "r²SCAN stress of the undoped cell in VASP (64 atoms): 2,701 s on 32 vCPUs (AMD EPYC).", "r²SCAN bands of the undoped cell in VASP (64 atoms): 2,299 s on 32 vCPUs (AMD EPYC).", "r²SCAN bands of the undoped cell with carriers in a uniform background in VASP (64 atoms): 1,482 s on 32 vCPUs (AMD EPYC).", "TASK bands of the doped cell in VASP (64 atoms): 2,733 s on 32 vCPUs (AMD EPYC).", "TASK bands of the undoped cell in VASP (64 atoms): 1,550 s on 32 vCPUs (AMD EPYC).", "LAK bands of the doped cell in VASP (64 atoms): 2,851 s on 32 vCPUs (AMD EPYC).", "LAK bands of the undoped cell in VASP (64 atoms): 1,944 s on 32 vCPUs (AMD EPYC)."]}